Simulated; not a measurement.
{"film": "Ru", "face": "Ru(10-15)", "precursor": "Ru(Me-amd)2(CO)2", "co_reactants": ["Al(CH3)3"], "abbreviations": {"HMe-amd": "N,N'-dimethylacetamidine, C4H10N2", "Me-amd": "N,N'-dimethylacetamidinate, C4H9N2"}, "about": "A calculated cycle of thermal atomic layer deposition (ALD), in growth on one face of the film itself, so it says nothing of nucleation on another material. Its values are calculated, and use a measurement only where they say so. The precursor and the process may never have been tried, and volatility wasn't calculated. * marks an adsorbed species, (g) a gas and (s) a solid. Formulas show which atoms are joined, and no multiple bonds.", "caveat": "In rev-vdW-DF2's tests of this slab with Cl, CO and an adatom, a finer k-mesh than the energies' moved an energy of adsorption by up to 0.01 eV (0.6%), a wider cell (where the site was the same) by 0.01 eV (0.6%), and more held layers by 0.13 eV (7.0%), where the percentages are of those energies' mean size.", "series": ["Thermal ALD on Ru(10-15) with Al(CH3)3, in which the metal's precursor changes", "Thermal ALD on Ru(10-15) from Ru(Me-amd)2(CO)2, in which the co-reactant changes", "Thermal ALD from Ru(Me-amd)2(CO)2 and Al(CH3)3, in which the film or its face changes"], "conditions": "Ru(Me-amd)2(CO)2 at 10 Pa for 2 s, then Al(CH3)3 at 100 Pa for 10 s, each followed by 5 s in vacuum. Single Al(CH3)3 units are in equilibrium with larger molecules, which are taken to land as such units with no barrier.", "method": {"slab": "The slab was cut from the crystal at rev-vdW-DF2's lattice (a = 2.711, c = 4.276 Å), and is 7.2 Å thick, with its lowest 50% of atoms held. It has narrow (0001) terraces, between steps of both close-packed sorts.", "dft": "Plane-wave PAW DFT in our DFT code. Each adsorbed fragment and each step was calculated alone on a slab about 11 to 14 Å wide. Learned potentials proposed poses and paths, and rev-vdW-DF2 gave the structures and the adsorbates' harmonic vibrations. r²SCAN+rVV10, optB88-vdW and RPBE are single points on those. optB88-vdW is close kin to rev-vdW-DF2, so their agreement shows little. RPBE has no dispersion, and can leave a molecule unbound on those structures, which acts as a false barrier to its landing, so its kinetics means little for bulky precursors.", "network": "The steps were listed by rule: the loss of each ligand, the scissions of small fragments, chosen transfers of H and of ligands, and the ways to volatile products. A step outside that list may be faster. A metal complex or silane that any of our cycles doses is taken only in the pose in which it lands, even where a step makes it on the face. Some have a form that is lower by 0.2 to about 2 eV, so such a step can be far too slow. A larger ligand breaks down only by the one or two routes that a rough search with the learned potential PET-MAD found easiest, and takes H in one order. That choice matters: for one Ru precursor, adding other cycles' carbon fragments cut the growth 7 to 600 times, and the precursor's own deposition thousands of times. The co-reactant by itself runs on all this cycle's steps, which depend on the precursor's ligands, so its own deposit, and whether growth counts as self-limited, can differ greatly between cycles on one face.", "rates": "Harmonic transition-state theory, on the adsorbates' own modes less a saddle's lowest, with those under 50 cm⁻¹ raised to that, and ideal gases with their full entropy. There's no tunnelling, and equivalent paths count once. Diffusion and a molecule's landing in its adsorbed state are assumed to have no barrier. An atom joins or leaves a solid, with no barrier, as a bare adatom. On a flat face a lone one usually lies well above the solid, so the last ligand may leave more easily at a real step or island. A metal atom can also do so with one of the face's O, as at a kink, and in a further run with one halogen. Either can give etching, which may or may not be real. Where DFT's layers of a compound film's own elements, or of Al or Zn, gather into islands, atoms also pass straight between those and the solids, which can speed etching as well as growth, though a step's values are a lone adatom's. Other atoms first have to leave theirs.", "simulation": "Our own mean-field rate equations, with 15 sites a nm² and nothing fitted to measurements, ran from the clean face for up to 100 cycles. Residues can go on building up for thousands, so even a growth that isn't marked as still changing may later fall, or stop. By-products never return, one with a metal, Si or B but no C or H leaves no faster than its vapour pressure in that functional allows (where it isn't also a reactant, and the calculated solids and 100 Pa of O2 can make it up; RPBE's is often many powers of ten above the others', and can give false etching), and the face keeps its structure. In a cycle, residues stay on top and block the face, and a solid that their chemical potentials favour is only noted. The precursor was also run by itself, on the steps that all its cycles on this face share, and once more with its metal's carbides, nitrides, oxides and phosphides free to grow and one atomic layer of the film within reach. Any carbon of its own can also become graphite, with no barrier, in a third such run, and in no other. In those three its own O, and its N except on a nitride, are crowded as its other fragments are. No other solid has a surface of its own, so the model can miss the growth of an oxide that ends a real window. The cycles ended sooner only where they repeated exactly, or were very slow to integrate. Any others are marked as still changing if their deposit varied by over 5% plus 0.005 atoms a nm² in the last 30, unless they swing. A swing's mean can depend on the time steps. Bare foreign adatoms that are under 1e-20 a site name no solid, unless the face also holds islands of them, or bare carbon chains.", "crowding": "A fragment's binding weakens as in DFT's layers of it, or of one with the same two or more atoms other than H, and steeply beyond the densest, which a small cell can make too sharp for a large ligand. Any other, and NH3, is raised by the layer's spreading pressure times its van der Waals footprint, and if it's volatile by at most its binding. Any attraction in DFT's layers is left out, unless single atoms gather into islands. A gas with a calculated vapour pressure counts as volatile above 1e-4 Pa, a sharp switch that can itself start or stop the growth. Only this cycle's own layers lend their curves, so another cycle on this face may crowd the same fragment differently. A molecule that may lie on top of the layer takes almost no room, so one that evaporates slowly can pile up past a layer. A metal complex's saddle is raised as its reactants are, and any other by the mean of its two sides. There are no hydrogen bonds between unlike species, so NH3 and H2O are hindered too much. In 5678 of our rev-vdW-DF2 calculations of a fragment or a saddle in a layer of another, made after this rule was chosen, the mean rise was 0.52 eV, and 0.80 eV by this rule, whose mean error was 0.50 eV (77% of the rises' mean size). 40% of those layers were of O, CO, Cl or F, and 75% on pure metals. A full layer can jam, since a step's products need their whole size in it, which can give a false lack of growth. Growth can be very sensitive to those sizes: making one residue 7% smaller cut one cycle's a hundredfold, and giving fragments that differ only in H their own sizes, in place of one, moved some onsets by over 200 K, in several functionals alike. The model also assumes that H crowds only H, that bare metal atoms crowd only each other, that a co-reactant's own O, N, halogen, Si, B, Al or Zn species crowd only each other (but for O beside a halide or oxide precursor), and that all the rest crowd each other. In DFT's layers those groups do crowd each other. The assumption stands in for a real layer's defects and for reactions on top of it, so the groups' amounts can add up to more than a real face holds. One further run has a single group. Where a layer was calculated in two cells, and its lone fragment binds more strongly in the wider one than in the narrower, that gain is left out, as is any smaller repulsion."}, "checks_against_measurements": ["This model missed our pass mark against published processes (70% of each outcome right, and temperatures within 50 K, better than guessing their median and 75% in order). So did an earlier version, whose cases guided its changes. It ran at its own doses, on flat faces, and is fitted to no case, but wasn't built blind to any. Growth counted, self-limited or not, at any temperature that the paper tried, unless one foreign solid stayed favoured. The figures are rev-vdW-DF2's. Its new cases are too few for a pass. Of 6 processes that grew the metal, it grew it in 3, but all of those are just old cases with one more dose. In 6 that grew an oxide or a nitride, it grew no metal, but nothing else either. For 7 precursors, its temperatures of decomposition were a mean 219 K from the published ones (42% of the absolute temperature; +162 K with its sign), or 120 K (23%; +40 K) if their carbon can become graphite, against 85 K for guessing their median. Many of the published ones are only upper bounds, and one is disputed. On the old cases, which are no test of the changes, it grew the metal in 19 of the 24 that did (RPBE in 4, and rev-vdW-DF2 in 2 if every adsorbate crowds every other), and wrongly in 3 of the 11 that didn't. It was off by 78 K (16%; +58 K) in 18 lowest reported temperatures of growth, against 47 K for guessing, and by 267 K (50%; +255 K) in 8 of decomposition, or 126 K (24%; +37 K) with graphite, against 86 K. Temperatures outside 50 to 650 °C count as those ends, and without graphite 9 of the 15 precursors didn't decompose below 650 °C. Most of the processes that grew the metal burn the ligands of Ru, Rh or Ir, and none confirms the model's growth from a chloride, or of a silicide or an aluminide.", "Against the tabulated enthalpies of 26 whole reactions of 12 precursors (halides, carbonyls and RuO₄), for each molecule of precursor, the mean absolute error was 1.57 eV (47% of the mean size) in rev-vdW-DF2, 1.59 (47%) in r²SCAN+rVV10, 1.94 (57%) in optB88-vdW and 1.76 (52%) in RPBE. Every one was too far uphill in every method, so the methods' spread doesn't show this error. VASP repeated three of them in all but RPBE, and was a further 0.05 to 0.36 eV uphill (2% to 13% of the error). In rev-vdW-DF2, 93 differences between them of over 0.3 eV (5.1 on average) were 15% off, and 95% had the right sign. So rev-vdW-DF2 missed our pass mark (0.5 eV and 15%). For 3 that burn two precursors' ligands, the mean absolute error was 5.53 eV (8.9% of the mean size) in rev-vdW-DF2, 4.46 (7.1%) in r²SCAN+rVV10, 5.67 (9.1%) in optB88-vdW and 4.88 (7.8%) in RPBE. So rev-vdW-DF2 missed our pass mark (the same).", "Against 15 barriers of small molecules on Ru, Rh, Ir and NiAl, derived from measurements (three are those of functionals that match molecular beams, one of them RPBE), the mean absolute error was 0.41 eV (46% of the mean size) in rev-vdW-DF2, 0.50 (55%) in r²SCAN+rVV10, 0.35 (39%) in optB88-vdW and 0.16 (18%) in RPBE. On average rev-vdW-DF2 put the 7 from the gas 0.56 eV (77%) too low, the 5 splittings on the surface 0.29 eV (31%) too low and the 3 recombinations 0.28 eV (22%) too high. In rev-vdW-DF2, 29 differences between them of over 0.2 eV (0.87 on average) were 58% off, and 86% had the right sign. So rev-vdW-DF2 missed our pass mark (0.2 eV and 25%, with differences under 50% off and 85% right in sign). RPBE met it. Trends between faces are barely tested. No measured case had a halogen, a precursor or a large ligand, or was on Mo or a silicide.", "Against 9 binding energies of H, O and small molecules on Ru, Rh and Ir, derived from measurements, the mean absolute error was 0.33 eV (29% of the mean size) in rev-vdW-DF2, 0.49 (43%) in r²SCAN+rVV10, 0.33 (29%) in optB88-vdW and 0.29 (25%) in RPBE. In rev-vdW-DF2, all of them were too strong. RPBE's error is mostly that of NH₃ and two alkanes, which it binds too weakly or not at all. In rev-vdW-DF2, 7 differences between them of over 0.2 eV (0.61 on average) were 25% off, and 100% had the right sign. So rev-vdW-DF2 missed our pass mark (0.2 eV and 25%, with differences under 50% off and 85% right in sign). Trends between faces are barely tested. No measured case had a halogen, a precursor or a large ligand, or was on Mo or a compound."], "this_network": {"fragments": 85, "steps": {"with a saddle": 131, "with no saddle on their lowest proposed path": 4, "with an estimated top": 1}, "layers": 19}, "how_steps_are_given": "Each functional's list is the reaction energy and the barrier (electronic, in eV), and log10 of the rate constant per second at 200, 300 and 400 °C. All are for the bare face, and count from reactants that lie apart, so crowding changes them. A rate is the constant times each reactant's coverage, and a landing's is for one site at its dose's pressure. The bonds and the prefactor are rev-vdW-DF2's, and the prefactor goes with the electronic barrier at 300 °C. The lists of fastest steps rank only scissions, chosen transfers and desorption, and not additions or most other reverse steps, which may be faster.", "cycle": {"simulation": "rev-vdW-DF2's at 400 °C", "outcome": "no growth of Ru, with solid C favoured", "route": "A closed route for one unit of film, which doesn't run at any useful rate. It's pieced together from the commonest steps in any of that simulation's cycles, with a preference for taking up a co-reactant and for ordinary by-products.", "net": {"reaction": "Ru(Me-amd)2(CO)2(g) + 2 Al(CH3)3(g) → Ru(s) + 2 Al(Me-amd)(CH3)2(g) + C2H6(g) + 2 CO(g)", "electronic energy, and free energy at 200, 300 and 400 °C with each gas at 1 bar, in eV": {"rev-vdW-DF2": [-1.77, -2.9, -3.13, -3.36], "r²SCAN+rVV10": [-1.83, -2.96, -3.19, -3.42], "optB88-vdW": [-1.76, -2.89, -3.12, -3.35], "RPBE": [-1.92, -3.05, -3.28, -3.51]}, "agreement": "The functionals agree on the sign at 300 °C, where they differ by up to 0.16 eV, or 5% of its mean size.", "by_other_methods": {"about": "Enthalpy at 298 K, partly from measurement. The gases and the solid's free atoms are in each method, in Gaussians, with rev-vdW-DF2's vibrations. The atoms condense by their elements' measured enthalpies of sublimation (CRC Handbook, 2000), and a compound forms from its elements in rev-vdW-DF2. It has no spin–orbit coupling, whose lowering of a heavy atom would put deposition further downhill. No rate or simulation uses it. Against the tabulated enthalpies of 12 reductions of gaseous halides and oxides by H₂, the mean absolute error was 0.46 eV (20% of the mean size) in ωB97M-V, 0.55 (23%) in ωB97M(2) and 0.35 (15%) in CCSD(T). So ωB97M-V missed our pass mark (0.5 eV and 15%). On the 26 reactions by which the slabs' methods were checked, the mean absolute error was 0.72 eV (21% of the mean size) in ωB97M-V, 0.85 (25%) in ωB97M(2) and 0.32 (9.4%) in CCSD(T). On the 3 that burn ligands, the mean absolute error was 1.68 eV (2.7% of the mean size) in ωB97M-V, 1.68 (2.7%) in ωB97M(2) and 0.32 (2.1%) in CCSD(T) (on the 1 that gave a value). No scored case had Rh or Ir.", "enthalpy_at_25_°C_eV": {"CCSD(T)": -2.57, "ωB97M-V": -3.06, "ωB97M(2)": -2.25}}}, "doses": [{"dose": "Ru(Me-amd)2(CO)2", "sum": "Ru(Me-amd)2(CO)2(g) + 4 Al(CH3)* → Ru(s) + 2 Al(Me-amd)(CH3)2(g) + 2 Al* + 2 CO(g)", "steps": [{"step": "Ru(Me-amd)2(CO)2(g) → Ru(Me-amd)2(CO)2*", "rev-vdW-DF2": [-5.67, 0.0, 3.6, 3.6, 3.6], "r²SCAN+rVV10": [-6.44, 0.0, 3.6, 3.6, 3.6], "optB88-vdW": [-5.54, 0.0, 3.6, 3.6, 3.6], "RPBE": [-1.88, 0.0, 3.6, 3.6, 3.6]}, {"step": "Ru(Me-amd)2(CO)2* → Ru(Me-amd)(CO)2* + Me-amd*", "rev-vdW-DF2": [-1.55, 0.14, 11.5, 11.8, 12.0], "r²SCAN+rVV10": [-1.64, 0.12, 11.8, 12.0, 12.2], "optB88-vdW": [-1.56, 0.08, 12.2, 12.4, 12.5], "RPBE": [-2.07, 0.04, 12.5, 12.6, 12.7], "bonds_at_the_saddle": "Ru–N 2.56 Å", "log10_prefactor": 13.0}, {"step": "Ru(Me-amd)(CO)2* → Ru(CO)2* + Me-amd*", "rev-vdW-DF2": [-0.21, 0.22, 10.8, 11.2, 11.5], "r²SCAN+rVV10": [-0.23, 0.24, 10.6, 11.1, 11.4], "optB88-vdW": [-0.19, 0.16, 11.5, 11.8, 12.0], "RPBE": [-0.59, 0.0, 13.0, 13.1, 13.1], "bonds_at_the_saddle": "Ru–N 2.76 Å", "log10_prefactor": 13.2}, {"step": "Ru(CO)2* → Ru(CO)* + CO*", "rev-vdW-DF2": [-0.23, 0.05, 11.8, 12.0, 12.0], "r²SCAN+rVV10": [-0.3, 0.03, 12.1, 12.2, 12.2], "optB88-vdW": [-0.16, 0.02, 12.1, 12.2, 12.2], "RPBE": [0.05, 0.05, 11.8, 11.9, 12.0], "bonds_at_the_saddle": "Ru–C 2.24 Å", "log10_prefactor": 12.4}, {"step": "Ru(CO)* → Ru* + CO*", "rev-vdW-DF2": [-0.05, 0.19, 10.5, 10.8, 11.1], "r²SCAN+rVV10": [-0.1, 0.19, 10.5, 10.8, 11.1], "optB88-vdW": [-0.01, 0.19, 10.5, 10.9, 11.1], "RPBE": [0.27, 0.27, 9.6, 10.1, 10.5], "bonds_at_the_saddle": "Ru–O 2.94 Å", "log10_prefactor": 12.5}, {"step": "Al(CH3)* → Al* + CH3*", "times": "2", "rev-vdW-DF2": [-0.36, 0.13, 10.5, 10.7, 10.8], "r²SCAN+rVV10": [-0.42, 0.11, 10.8, 10.9, 11.0], "optB88-vdW": [-0.28, 0.2, 9.8, 10.1, 10.3], "RPBE": [-0.11, 0.36, 8.2, 8.7, 9.2], "bonds_at_the_saddle": "Al–C 2.52 Å", "log10_prefactor": 11.9}, {"step": "Al(CH3)* + CH3* → Al(CH3)2*", "times": "2", "rev-vdW-DF2": [0.45, 0.47, 6.6, 7.4, 8.0], "r²SCAN+rVV10": [0.41, 0.45, 6.8, 7.6, 8.2], "optB88-vdW": [0.49, 0.51, 6.2, 7.1, 7.7], "RPBE": [0.67, 0.69, 4.3, 5.5, 6.4], "bonds_at_the_saddle": "Al–C 2.61 Å", "log10_prefactor": 11.5}, {"step": "Al(CH3)2* + Me-amd* → Al(Me-amd)(CH3)2*", "times": "2", "note": "In DFT further bonds parted beyond its top.", "rev-vdW-DF2": [0.93, 0.94, 1.3, 3.0, 4.3], "r²SCAN+rVV10": [1.0, 1.0, 0.6, 2.5, 3.8], "optB88-vdW": [0.99, 0.99, 0.7, 2.6, 3.9], "RPBE": [1.56, 1.56, -5.4, -2.5, -0.4], "bonds_at_the_saddle": "Al–N 2.41 Å", "log10_prefactor": 11.3}, {"step": "Al(Me-amd)(CH3)2* → Al(Me-amd)(CH3)2(g)", "times": "2", "rev-vdW-DF2": [3.15, 3.15, -11.3, -5.4, -1.3], "r²SCAN+rVV10": [3.68, 3.68, -16.9, -10.1, -5.3], "optB88-vdW": [2.9, 2.9, -8.6, -3.2, 0.6], "RPBE": [0.36, 0.36, 13.0, 13.1, 13.1], "log10_prefactor": 22.3}, {"step": "CO* → CO(g)", "times": "2", "rev-vdW-DF2": [2.17, 2.17, -6.0, -2.1, 0.7], "r²SCAN+rVV10": [2.4, 2.4, -8.5, -4.1, -1.1], "optB88-vdW": [2.03, 2.03, -4.6, -0.9, 1.7], "RPBE": [1.42, 1.42, 2.0, 4.5, 6.3], "log10_prefactor": 17.0}, {"step": "Ru* → Ru(s)", "reaction_energy_eV": {"rev-vdW-DF2": -0.42, "r²SCAN+rVV10": -0.42, "optB88-vdW": -0.39, "RPBE": -0.36}}]}, {"dose": "Al(CH3)3", "sum": "2 Al(CH3)3(g) + 2 Al* → 4 Al(CH3)* + C2H6(g)", "steps": [{"step": "Al(CH3)3(g) → Al(CH3)3*", "times": "2", "rev-vdW-DF2": [-2.69, 0.0, 5.0, 4.9, 4.9], "r²SCAN+rVV10": [-3.07, 0.0, 5.0, 4.9, 4.9], "optB88-vdW": [-2.61, 0.0, 5.0, 4.9, 4.9], "RPBE": [-1.54, 0.0, 5.0, 4.9, 4.9]}, {"step": "Al(CH3)3* → Al(CH3)2* + CH3*", "times": "2", "note": "Its lowest proposed path had no saddle. Any further barrier is the height of a pose on that path over the lowest one. In DFT further bonds parted beyond its top.", "rev-vdW-DF2": [-0.91, 0.0, 13.0, 13.1, 13.1], "r²SCAN+rVV10": [-1.02, 0.0, 13.0, 13.1, 13.1], "optB88-vdW": [-0.76, 0.0, 13.0, 13.1, 13.1], "RPBE": [-0.63, 0.0, 13.0, 13.1, 13.1], "log10_prefactor": 13.1}, {"step": "Al(CH3)2* → Al(CH3)* + CH3*", "times": "2", "rev-vdW-DF2": [-0.45, 0.02, 12.6, 12.6, 12.7], "r²SCAN+rVV10": [-0.41, 0.04, 12.4, 12.5, 12.5], "optB88-vdW": [-0.49, 0.02, 12.6, 12.6, 12.7], "RPBE": [-0.67, 0.02, 12.7, 12.7, 12.7], "bonds_at_the_saddle": "Al–C 2.61 Å", "log10_prefactor": 12.8}, {"step": "Al* + CH3* → Al(CH3)*", "times": "2", "rev-vdW-DF2": [0.36, 0.49, 7.4, 8.4, 9.0], "r²SCAN+rVV10": [0.42, 0.53, 7.1, 8.1, 8.7], "optB88-vdW": [0.28, 0.48, 7.6, 8.5, 9.1], "RPBE": [0.11, 0.47, 7.7, 8.6, 9.2], "bonds_at_the_saddle": "Al–C 2.52 Å", "log10_prefactor": 12.7}, {"step": "2 CH3* → C2H6*", "rev-vdW-DF2": [0.57, 2.04, -8.6, -4.8, -2.1], "r²SCAN+rVV10": [0.66, 2.22, -10.4, -6.3, -3.4], "optB88-vdW": [0.5, 2.03, -8.4, -4.6, -2.0], "RPBE": [0.43, 2.12, -9.4, -5.5, -2.7], "bonds_at_the_saddle": "C–C 2.03 Å", "log10_prefactor": 13.2}, {"step": "C2H6* → C2H6(g)", "rev-vdW-DF2": [0.48, 0.48, 9.8, 10.6, 11.1], "r²SCAN+rVV10": [0.65, 0.65, 7.9, 9.0, 9.8], "optB88-vdW": [0.49, 0.49, 9.7, 10.5, 11.0], "RPBE": [-0.13, 0.0, 13.0, 13.1, 13.1], "log10_prefactor": 14.8}]}]}, "competing_reactions": {"fastest_steps_of_each_reactant_and_ligand": {"Ru(Me-amd)2(CO)2*": [{"step": "Ru(Me-amd)2(CO)2* → Ru(Me-amd)(CO)2* + Me-amd*", "values": "as above"}, {"step": "Ru(Me-amd)2(CO)2* → Ru(Me-amd)2(CO)* + CO*", "note": "Its top is the highest of several saddles.", "rev-vdW-DF2": [-1.06, 0.45, 8.1, 8.9, 9.5], "r²SCAN+rVV10": [-1.11, 0.54, 7.1, 8.1, 8.8], "optB88-vdW": [-1.07, 0.48, 7.8, 8.7, 9.3], "RPBE": [-1.18, 0.49, 7.6, 8.5, 9.2], "bonds_at_the_saddle": "Ru–C 3.23 Å", "log10_prefactor": 12.9}, {"step": "Ru(Me-amd)2(CO)2* → Ru(CH3NC(CH3)NCH2)(Me-amd)(CO)2* + H*", "note": "Its top is the highest of several saddles.", "rev-vdW-DF2": [-0.29, 0.73, 7.2, 8.3, 9.1], "r²SCAN+rVV10": [-0.34, 0.82, 6.3, 7.6, 8.5], "optB88-vdW": [-0.24, 0.87, 5.8, 7.1, 8.1], "RPBE": [-0.15, 0.93, 5.2, 6.6, 7.7], "bonds_at_the_saddle": "C–H 1.58 Å", "log10_prefactor": 14.8}, {"step": "Ru(Me-amd)2(CO)2* → Ru(Me-amd)2(CO)2(g)", "rev-vdW-DF2": [5.67, 5.67, -35.4, -24.9, -17.5], "r²SCAN+rVV10": [6.44, 6.44, -43.6, -31.6, -23.3], "optB88-vdW": [5.54, 5.54, -34.1, -23.8, -16.6], "RPBE": [1.88, 1.88, 4.9, 8.4, 10.8], "log10_prefactor": 25.0}], "Al(CH3)3*": [{"step": "Al(CH3)3* → Al(CH3)2* + CH3*", "values": "as above"}, {"step": "Al(CH3)3* → Al(CH3)* + 2 CH3*, with no saddle by assumption", "note": "Many starts of Al(CH3)3* fell apart as they relaxed on the learned potential PET-MAD, so the simulation lets it split and rejoin with no saddle, beside any path that has one. DFT didn't test that.", "reaction_energy_eV": {"rev-vdW-DF2": -1.35, "r²SCAN+rVV10": -1.43, "optB88-vdW": -1.25, "RPBE": -1.3}}, {"step": "Al(CH3)3* → Al(CH3)3(g)", "rev-vdW-DF2": [2.69, 2.69, -10.5, -5.7, -2.3], "r²SCAN+rVV10": [3.07, 3.07, -14.6, -9.0, -5.1], "optB88-vdW": [2.61, 2.61, -9.7, -5.0, -1.7], "RPBE": [1.54, 1.54, 1.7, 4.5, 6.3], "log10_prefactor": 18.0}], "Me-amd*": [{"step": "Me-amd* → CH3NC(CH3)NCH2* + H*", "rev-vdW-DF2": [-0.16, 0.67, 7.3, 8.3, 9.0], "r²SCAN+rVV10": [-0.19, 0.7, 7.0, 8.1, 8.8], "optB88-vdW": [-0.1, 0.77, 6.3, 7.5, 8.3], "RPBE": [-0.09, 0.85, 5.5, 6.8, 7.7], "bonds_at_the_saddle": "C–H 1.54 Å", "log10_prefactor": 14.2}], "CO*": [{"step": "CO* → C* + O*", "rev-vdW-DF2": [-0.33, 0.89, 3.5, 5.1, 6.2], "r²SCAN+rVV10": [-0.4, 0.94, 3.0, 4.7, 5.9], "optB88-vdW": [-0.28, 0.9, 3.3, 5.0, 6.1], "RPBE": [-0.35, 0.93, 3.1, 4.8, 6.0], "bonds_at_the_saddle": "C–O 1.93 Å", "log10_prefactor": 13.0}, {"step": "CO* → CO(g)", "values": "as above"}], "CH3*": [{"step": "CH3* → CH2* + H*", "rev-vdW-DF2": [-0.12, 0.57, 7.8, 8.7, 9.3], "r²SCAN+rVV10": [-0.19, 0.57, 7.7, 8.6, 9.3], "optB88-vdW": [0.0, 0.61, 7.4, 8.3, 9.0], "RPBE": [0.06, 0.63, 7.1, 8.1, 8.8], "bonds_at_the_saddle": "C–H 1.63 Å", "log10_prefactor": 13.7}, {"step": "CH3* → CH3(g)", "rev-vdW-DF2": [2.63, 2.63, -10.9, -6.2, -3.0], "r²SCAN+rVV10": [2.6, 2.6, -10.7, -6.0, -2.8], "optB88-vdW": [2.55, 2.55, -10.1, -5.6, -2.4], "RPBE": [2.11, 2.11, -5.5, -1.7, 0.9], "log10_prefactor": 16.9}]}, "the_precursor_alone": {"about": "One dose and purge of the precursor on the clean face at 400 °C, in rev-vdW-DF2's simulation.", "gases_given_off_less_taken_up_per_nm2": {"H2(g)": 35, "CO(g)": 20, "HCN(g)": 17, "CH3NC(CH3)NCH2(g)": 11, "Ru(Me-amd)2(CO)2(g)": -9.9, "N2(g)": 0.1, "CO2(g)": 0.014}, "left_on_each_nm2": {"C2*": 8.6}, "doubt": "For its gases to leave at 400 °C, the model's crowding has to weaken their binding: CH3NC(CH3)NCH2's by at least 1.1 eV. On a real face they may stay, or react in another way.", "one_of_its_routes": "Ru(Me-amd)2(CO)2(g) → Ru(s) + 2 CH3NC(CH3)NCH2(g) + 2 CO(g) + H2(g)", "steps": [{"step": "Ru(Me-amd)2(CO)2(g) → Ru(Me-amd)2(CO)2*", "values": "as above"}, {"step": "Ru(Me-amd)2(CO)2* → Ru(Me-amd)(CO)2* + Me-amd*", "values": "as above"}, {"step": "Ru(Me-amd)(CO)2* → Ru(Me-amd)(CO)* + CO*", "rev-vdW-DF2": [-0.17, 0.08, 12.0, 12.2, 12.3], "r²SCAN+rVV10": [-0.22, 0.09, 11.8, 12.0, 12.2], "optB88-vdW": [-0.1, 0.04, 12.4, 12.5, 12.6], "RPBE": [-0.2, 0.0, 13.0, 13.1, 13.1], "bonds_at_the_saddle": "Ru–C 2.26 Å", "log10_prefactor": 12.9}, {"step": "Ru(Me-amd)(CO)* → Ru(Me-amd)* + CO*", "rev-vdW-DF2": [-0.17, 0.15, 11.4, 11.6, 11.8], "r²SCAN+rVV10": [-0.23, 0.21, 10.7, 11.1, 11.4], "optB88-vdW": [-0.09, 0.1, 11.9, 12.1, 12.2], "RPBE": [0.1, 0.1, 11.6, 11.8, 12.0], "bonds_at_the_saddle": "Ru–C 2.36 Å", "log10_prefactor": 12.9}, {"step": "Ru(Me-amd)* → Ru* + Me-amd*", "note": "Its lowest proposed path had no saddle. Any further barrier is the height of a pose on that path over the lowest one.", "rev-vdW-DF2": [-0.16, 0.25, 11.0, 11.6, 12.0], "r²SCAN+rVV10": [-0.18, 0.3, 10.6, 11.2, 11.6], "optB88-vdW": [-0.17, 0.22, 11.4, 11.8, 12.2], "RPBE": [-0.17, 0.13, 12.4, 12.7, 12.9], "log10_prefactor": 13.8}, {"step": "Me-amd* → CH3NC(CH3)NCH2* + H*", "times": "2", "values": "as above"}, {"step": "CH3NC(CH3)NCH2* → CH3NC(CH3)NCH2(g)", "times": "2", "rev-vdW-DF2": [3.74, 3.74, -20.5, -13.6, -8.9], "r²SCAN+rVV10": [4.12, 4.12, -24.5, -17.0, -11.7], "optB88-vdW": [3.71, 3.71, -20.1, -13.4, -8.6], "RPBE": [2.32, 2.32, -5.3, -1.1, 1.8], "log10_prefactor": 19.2}, {"step": "CO* → CO(g)", "times": "2", "values": "as above"}, {"step": "2 H* → H2*, with no saddle by assumption", "note": "Many starts of H2* fell apart as they relaxed on the learned potential PET-MAD, so the simulation lets it split and rejoin with no saddle, beside any path that has one. DFT didn't test that.", "reaction_energy_eV": {"rev-vdW-DF2": 0.68, "r²SCAN+rVV10": 0.75, "optB88-vdW": 0.67, "RPBE": 0.64}}, {"step": "H2* → H2(g)", "rev-vdW-DF2": [0.61, 0.61, 7.9, 9.0, 9.7], "r²SCAN+rVV10": [0.76, 0.76, 6.3, 7.6, 8.5], "optB88-vdW": [0.55, 0.55, 8.5, 9.5, 10.1], "RPBE": [0.41, 0.41, 10.0, 10.7, 11.1], "log10_prefactor": 14.3}, {"step": "Ru* → Ru(s)", "values": "as above"}]}, "by_thermodynamics": {"about": "Each reactant's most favourable overall reaction by itself or with the film, whatever its rate, among the calculated solids and this network's gases, by rev-vdW-DF2's free energy at 300 °C.", "Ru(Me-amd)2(CO)2": {"reaction": "Ru(Me-amd)2(CO)2(g) → Ru(s) + 9/2 C(s) + CO2(g) + 2 N2(g) + 9/2 CH4(g)", "electronic energy, and free energy at 200, 300 and 400 °C with each gas at 1 bar, in eV": {"rev-vdW-DF2": [-3.36, -7.7, -8.5, -9.28], "r²SCAN+rVV10": [-3.4, -7.74, -8.54, -9.33], "optB88-vdW": [-3.38, -7.72, -8.52, -9.3], "RPBE": [-4.24, -8.58, -9.38, -10.17]}, "agreement": "The functionals agree on the sign at 300 °C, where they differ by up to 0.88 eV, or 10% of its mean size."}, "Al(CH3)3": {"reaction": "Ru(s) + Al(CH3)3(g) → RuAl(s) + 3/4 C(s) + 9/4 CH4(g)", "electronic energy, and free energy at 200, 300 and 400 °C with each gas at 1 bar, in eV": {"rev-vdW-DF2": [-2.53, -2.86, -2.93, -2.99], "r²SCAN+rVV10": [-2.71, -3.04, -3.11, -3.17], "optB88-vdW": [-2.4, -2.73, -2.8, -2.86], "RPBE": [-2.41, -2.74, -2.81, -2.88]}, "agreement": "The functionals agree on the sign at 300 °C, where they differ by up to 0.31 eV, or 11% of its mean size."}}, "decomposition_in_the_gas": {"method": "Single points in Gaussian bases in our DFT code, on PBE0-D3(BJ) structures, for the single steps that a search with the learned potential OrbMol-v2 found likeliest. Saddles have transition-state theory's rates, and bonds that break without one a ceiling, from rejoining at every collision. The rates are for 10 Pa of the vapour in 100 Pa of N2, and are forward ones alone, so less is lost where the products rejoin. Surfaces, chains and routes of several steps aren't counted, and can be far faster. Against 5 measured rates of silanes' and aluminium alkyls' eliminations at high pressure, the rates were off by a mean factor of 18.1 in ωB97M-V, 19.8 in PBE0-D3(BJ) and 86.0 in r²SCAN-D4. As free-energy barriers, in ωB97M-V, 8 differences between them of over 0.2 eV (0.68 on average) were 29% off, and 100% had the right sign. So ωB97M-V missed our pass mark (tenfold, with differences under 50% off and 85% right in sign). No transition metal's rate was checked, nor the slowing at low pressure. These rates aren't in the simulation.", "Ru(Me-amd)2(CO)2": {"fastest_at_400_°C": "Ru(Me-amd)2(CO)2 → Ru(Me-amd)2(CO) + CO", "log10 of a ceiling on the calculated channels' forward rate per second at 200, 300 and 400 °C": {"ωB97M-V": [0.5, 3.6, 5.7], "PBE0-D3(BJ)": [-1.7, 1.6, 4.0], "r²SCAN-D4": [-1.7, 2.1, 3.8], "ωB97M(2)": [-1.5, 2.0, 4.4], "CCSD(T)": [-0.5, 2.7, 5.0]}}, "Al(CH3)3": {"fastest_at_400_°C": "Al(CH3)3 → Al(CH3)2 + CH3", "log10 of a ceiling on the calculated channels' forward rate per second at 200, 300 and 400 °C": {"ωB97M-V": [-21.6, -14.8, -9.9], "PBE0-D3(BJ)": [-18.9, -12.6, -8.1], "r²SCAN-D4": [-17.6, -11.4, -7.1], "ωB97M(2)": [-21.1, -14.3, -9.6], "CCSD(T)": [-20.3, -13.7, -9.0]}}}}, "simulated_growth": {"about": "Simulated every 25 °C. Growth is the metal's atoms a nm² in the last cycle, and counts from 0.15. It's unlimited, as in chemical vapour deposition, if it's over 30 or if a dose of the precursor by itself still deposits over a quarter as much after 200 to 1,900 s of it, on the shared steps, which lack any traps or routes that this cycle's add. That deposit may then still be changing, by tenfold or more. What one reactant deposits otherwise is named at about that share, and etching is a net loss of the metal. Such rates assume an endless supply of gas. Self-limited growth needn't be saturated, since the cycle may clear the residues that stop a reactant by itself. A window is where growth is self-limited, the metal's share of the deposit is within 9 at.% of the film's, the precursor doesn't go on depositing with its residues, and no foreign solid is named. One is named only if it's favoured at the end of every dose (in unlimited growth, of the precursor's), among the elements and the incomplete set of compounds, nearly all binary, that were calculated. The face also has to hold over one atom a nm² of each of its foreign elements, even if only in whole ligands, so a solid may be favoured within a window too. Of several, the one that gains most for each of its atoms is named, though another may be more stable. All four functionals put every checked deposition from a halide, a carbonyl or RuO4 too far uphill, by about half of its enthalpy's mean size, so a lack of growth, or etching, may be false even where they agree.", "doubt": "In the model all sites are alike, and each fragment and top has the best place that was found, so on this face every site can act as the step's edge, and the terraces have no paths of their own. As the precursor lands, a ligand already lets go of much of its hold on the metal, so its binding includes that, and its first barriers aren't those of the whole molecule. Whether a search finds such a form is partly chance, and can make similar precursors' binding differ by over 2 eV. The precursor's carbon has no sink in the model's main runs, so any that stays shuts the face, and limits the growth by assumption. A lack of deposition by the precursor alone, or a window's upper end, is therefore no sign that it's stable. In the other limit, if its carbon can also become graphite with no barrier, which may be too easy, the precursor alone first goes on depositing at 125 °C in rev-vdW-DF2. Only bare C atoms and chains become graphite, so any other fragments can jam the face, and delay that by over 100 K.", "rev-vdW-DF2": {"outcomes": {"50 to 650 °C": "no growth of Ru, with solid C favoured"}, "°C": [100, 150, 200, 250, 300, 350, 400], "Ru in a cycle": [0, 0, 0, 0, 0, 0, 0], "Ru from the precursor alone, with no sink for its carbon": [0.029, 0.012, 0.0051, 0.007, 0.012, 0.015, 0.028], "Ru from the precursor alone, if its residues can form solids, and its carbon graphite, with no barrier": [0.067, 5.2, 15, 44, 110, 280, 640], "still_changing_in_the_last_cycle": "550 to 650 °C", "C left in broken ligands by its first dose": [10, 11, 12, 16, 17, 17, 17], "at_400_°C_where_the_cycles_give_no_growth": {"left_on_each_nm2": {"Al*": 12, "C2*": 10, "Al(CH3)*": 8.2}}}, "r²SCAN+rVV10": {"outcomes": {"50 to 125 °C": "no growth of Ru, with solid C favoured", "150 °C": "no growth of Ru, with solid AlN favoured", "175 to 650 °C": "no growth of Ru, with solid C favoured"}, "°C": [100, 150, 200, 250, 300, 350, 400], "Ru in a cycle": [0, 0, 0, 0, 0, 0, 0], "Ru from the precursor alone, with no sink for its carbon": [0, 0.027, 0.0097, 0, 0, 0, 0], "Ru from the precursor alone, if its residues can form solids, and its carbon graphite, with no barrier": [0, 0.17, 13, 38, 130, 350, 860], "still_changing_in_the_last_cycle": "500 to 600 °C", "C left in broken ligands by its first dose": [10, 11, 12, 17, 18, 18, 18], "at_400_°C_where_the_cycles_give_no_growth": {"left_on_each_nm2": {"Al*": 15, "C2*": 10, "Al(CH3)*": 8.9}}}, "optB88-vdW": {"outcomes": {"50 to 650 °C": "no growth of Ru, with solid C favoured"}, "°C": [100, 150, 200, 250, 300, 350, 400], "Ru in a cycle": [0, 0, 0, 0, 0, 0, 0], "Ru from the precursor alone, with no sink for its carbon": [0, 0, 0.017, 0.017, 0.023, 0.023, 0.029], "Ru from the precursor alone, if its residues can form solids, and its carbon graphite, with no barrier": [0, 0, 110, 700, 3100, 8400, 18000], "still_changing_in_the_last_cycle": "575 to 650 °C", "C left in broken ligands by its first dose": [10, 14, 17, 18, 18, 17, 17], "at_400_°C_where_the_cycles_give_no_growth": {"left_on_each_nm2": {"Al*": 12, "C2*": 9.8, "Al(CH3)*": 7.4}}}, "RPBE": {"outcomes": {"50 to 650 °C": "no growth of Ru, with solid C favoured"}, "°C": [100, 150, 200, 250, 300, 350, 400], "Ru in a cycle": [0, 0, 0, 0, 0, 0, 0], "Ru from the precursor alone, with no sink for its carbon": [0.059, 0.75, 1.9, 1.9, 0.2, 0.12, 0.086], "Ru from the precursor alone, if its residues can form solids, and its carbon graphite, with no barrier": [0.06, 1.4, 5.0, 21, 9.0, 0.61, 0.086], "C left in broken ligands by its first dose": [12, 11, 3.8, 3.9, 4.1, 4.6, 6.7], "at_400_°C_where_the_cycles_give_no_growth": {"left_on_each_nm2": {"Al*": 12, "C2*": 8.9, "Al(CH3)*": 5.0, "Ru*": 0.073}}}, "rev-vdW-DF2, if every adsorbate crowds every other": {"50 to 650 °C": "no growth of Ru, with solid C favoured"}}, "one_simulated_cycle": {"about": "Cycle 100 of rev-vdW-DF2's simulation at 400 °C, on each nm². Only the largest amounts are given.", "doses": [{"dose": "Ru(Me-amd)2(CO)2", "gases_given_off_less_taken_up": {}, "left_after_its_purge": {"Al*": 12, "C2*": 10, "Al(CH3)*": 8.2}}, {"dose": "Al(CH3)3", "gases_given_off_less_taken_up": {"CH3(g)": 0.0076}, "left_after_its_purge": {"Al*": 12, "C2*": 10, "Al(CH3)*": 8.2}}]}, "simulated_window_up_to_400_°C": {"rev-vdW-DF2": "none", "r²SCAN+rVV10": "none", "optB88-vdW": "none", "RPBE": "none", "agreement": "No functional has one.", "rev-vdW-DF2, if every adsorbate crowds every other": "none"}}